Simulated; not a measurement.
{"formula": "LaSc3Zn2", "space_group": "P4/mmm", "property": "Bader charges", "method": {"name": "r²SCAN, with Bader's analysis of the density", "program": "our DFT code", "known_error": "In our tests on over 100 crystals, our DFT code's and VASP's mean charges of an element differed by 0.01 e in the median, and by about 0.3 e at most, in perchlorates, where our DFT code's match a calculation with all the electrons."}, "notes": ["Sites are numbered by element in the order of the structure's list, and are given only where an element's atoms differ by 0.05 e or more.", "A Bader charge is not an oxidation state: in a salt it's usually smaller, and in an alloy it also counts how the atoms share the space.", "Our own script averages the atoms' charges, and gives any maximum of the density on a bond between two like atoms of a non-metal or metalloid to those atoms.", "Electrons between the atoms, as in an electride, count as an atom's unless the density has a maximum there."], "caution": "The crystal's structure or ground state is in some doubt; see the notes after the results.", "structure": {"cell": {"a": 3.386, "c": 11.725}, "sites": [["La", "1a", 0, 0, 0], ["Sc", "1d", 0.5, 0.5, 0.5], ["Sc", "2h", 0.5, 0.5, 0.221], ["Zn", "2g", 0, 0, 0.3596]], "relaxed_in": "r²SCAN", "starting_structure": "a calculated one from the Alexandria database"}, "values": {"mean_charges_e": {"La": -0.28, "Sc": 1.17, "Zn": -1.61}, "charges_of_unlike_sites_e": {"Sc1": 1.44, "Sc2": 1.03}, "mean_basin_volumes_Å3": {"La": 35.1, "Sc": 15.2, "Zn": 26.8}}, "ground_state": {"method": "r²SCAN", "program": "our DFT code", "energy_above_hull_meV_per_atom": 46, "magnetic_order": "antiferromagnetic"}, "notes_on_the_results": {"notes": ["The remaining notes are on the crystal's structure and ground state.", "Only some starts reach its moments, and DFT often gives such a metal moments that the real one lacks, so this one's may not be real."]}, "run_times": {"this_property": ["Our DFT code, r²SCAN single point with Bader charges (12 atoms, 484 k-points, spin-polarised): 39 s on 16 vCPUs (AMD EPYC)."]}}